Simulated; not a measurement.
{"formula": "Pt(SO4)2", "space_group": "P2_1/c", "property": "one free layer's structure and bands, and the energy to peel it off the crystal", "method": {"name": "r²SCAN+rVV10, with HSE06 for the gap that is marked so", "program": "dft", "known_error": "Layers with moments or a Hubbard U are all but untested against measurement, and in our tests of r²SCAN+rVV10 on others its exfoliation energies lay within the wide scatter of measurements for three crystals and 35% under the one measurement for a fourth, the gaps of 11 monolayers were on average a fifth narrower than tunnelling spectra give on a substrate (which itself narrows them), and the ionisation energies of three dichalcogenides were within 0.15 eV of the usual values on a substrate, so that with the narrow gaps their affinities came out 0.4 to 0.6 eV too large, while wide-gap BN's ionisation energy was 1.5 eV too small. Those tests were all without HSE06."}, "notes": ["X lies along the layer's a, and Y along its b.", "Here k is in the reciprocal vectors of the layer's cell.", "The layer's other figures leave out spin–orbit coupling.", "The free layer keeps the order of spins that it has within the crystal, and no other was tried.", "The shortest contact between the crystal's layers is O–O.", "The layer was relaxed with about 14 Å of vacuum between its images, keeping its symmetry, and wasn't tested for distortions or unstable vibrations. Its cell is converged to about 0.3% by its stress, with any steps made between relaxations in fixed cells.", "The space group and the ground state are the bulk crystal's, as are the sizes of the errors in the later notes, though their warnings about the method hold for the layer too.", "The remaining notes are on the crystal's structure and ground state.", "A real form can lie above another if it is made at high pressure or temperature. DFT can also misrank two forms, as r²SCAN puts rutile above anatase, and hcp Co above bcc.", "r²SCAN+rVV10 can choose the wrong magnetic order, or give one to a crystal that really has none."], "caution": "Some of these results are doubtful; see the notes after them.", "structure": {"free_layer": {"layer_group_in_its_standard_setting": "p2_1/b11", "cell": {"a": 7.982, "b": 9.243, "gamma": 90.0}, "columns": ["element", "x", "y", "height_Å", "moment_within_its_sphere_μB"], "atoms": [["Pt", 0.0558, 0.1199, -0.34, 0.22], ["Pt", 0.4442, 0.6199, -0.34, 0.22], ["Pt", 0.5558, 0.3801, 0.34, 0.22], ["Pt", 0.9442, 0.8801, 0.34, 0.22], ["S", 0.732, 0.5059, -2.118, -0.01], ["S", 0.768, 0.0059, -2.118, -0.01], ["S", 0.2224, 0.8609, -1.767, 0.0], ["S", 0.2776, 0.3609, -1.767, 0.0], ["S", 0.7224, 0.6391, 1.767, 0.0], ["S", 0.7776, 0.1391, 1.767, 0.0], ["S", 0.232, 0.9941, 2.118, -0.01], ["S", 0.268, 0.4941, 2.118, -0.01], ["O", 0.632, 0.4334, -3.103, 0.14], ["O", 0.868, 0.9334, -3.103, 0.14], ["O", 0.2482, 0.8075, -3.071, 0.01], ["O", 0.2518, 0.3075, -3.071, 0.01], ["O", 0.6042, 0.0539, -2.449, 0.05], ["O", 0.8958, 0.5539, -2.449, 0.05], ["O", 0.1904, 0.0237, -1.777, 0.03], ["O", 0.3096, 0.5237, -1.777, 0.03], ["O", 0.6283, 0.6404, -1.632, 0.15], ["O", 0.8717, 0.1404, -1.632, 0.15], ["O", 0.0684, 0.7862, -1.125, 0.07], ["O", 0.4316, 0.2862, -1.125, 0.07], ["O", 0.7475, 0.4067, -0.859, 0.09], ["O", 0.7525, 0.9067, -0.859, 0.09], ["O", 0.1383, 0.3372, -0.794, 0.04], ["O", 0.3617, 0.8372, -0.794, 0.04], ["O", 0.6383, 0.1628, 0.794, 0.04], ["O", 0.8617, 0.6628, 0.794, 0.04], ["O", 0.2475, 0.0933, 0.859, 0.09], ["O", 0.2525, 0.5933, 0.859, 0.09], ["O", 0.5684, 0.7138, 1.125, 0.07], ["O", 0.9316, 0.2138, 1.125, 0.07], ["O", 0.1283, 0.8596, 1.632, 0.15], ["O", 0.3717, 0.3596, 1.632, 0.15], ["O", 0.6904, 0.4763, 1.777, 0.03], ["O", 0.8096, 0.9763, 1.777, 0.03], ["O", 0.1042, 0.4461, 2.449, 0.05], ["O", 0.3958, 0.9461, 2.449, 0.05], ["O", 0.7482, 0.6925, 3.071, 0.01], ["O", 0.7518, 0.1925, 3.071, 0.01], ["O", 0.132, 0.0666, 3.103, 0.14], ["O", 0.368, 0.5666, 3.103, 0.14]], "relaxed_in": "r²SCAN+rVV10"}, "bulk_crystal": {"cell": {"a": 8.933, "b": 7.949, "c": 9.212, "beta": 119.02}, "sites": [["Pt", "4e", 0.0398, 0.0533, 0.141], ["S", "4e", 0.2215, 0.2326, 0.9719], ["S", "4e", 0.2738, 0.7302, 0.6349], ["O", "4e", 0.0912, 0.1329, 0.3861], ["O", "4e", 0.1156, 0.744, 0.4578], ["O", "4e", 0.1493, 0.0759, 0.8592], ["O", "4e", 0.2087, 0.6284, 0.7399], ["O", "4e", 0.2222, 0.1957, 0.1347], ["O", "4e", 0.3144, 0.604, 0.1995], ["O", "4e", 0.3881, 0.2312, 0.4998], ["O", "4e", 0.4016, 0.6264, 0.6279]], "relaxed_in": "r²SCAN+rVV10", "starting_structure": "a calculated one from the Materials Project"}}, "values": {"exfoliation_energy_meV_per_Å2": 12.1, "exfoliation_energy_meV_per_atom": 20, "layer_band_gap_eV": 0.33, "layer_gap_is_direct": null, "layer_least_direct_gap_within_one_spin_eV": 0.4, "layer_least_direct_gap_at": "a point 0.8 of the way from Γ to X", "layer_band_gap_hse06_eV": 0.9, "layer_band_gap_with_spin_orbit_eV": 0.25, "layer_ionisation_energy_eV": 9.34, "layer_electron_affinity_eV": 9.0, "layer_magnetic_order": "ferromagnetic", "layer_net_moment_μB_per_formula_unit": 1.0, "layer_thickness_between_outermost_nuclei_Å": 6.21, "layer_strain_when_freed_percent": {"least": 0.3, "greatest": 0.4}, "layer_spacing_in_the_crystal_Å": 7.81, "shortest_contact_between_layers_Å": 2.89}, "ground_state": {"method": "r²SCAN+rVV10", "program": "dft", "energy_above_hull_meV_per_atom": 55, "magnetic_order": "ferromagnetic", "kind_of_order_is_decided_in_this_method": false}, "notes_on_the_results": {"notes": ["The layer's gap comes out indirect, with its valence top at Y and its conduction bottom at a point near k = (0.37, 0.04), but by under 0.1 eV, too little for the method to settle.", "In HSE06, by the DFT code, at the same positions and without spin–orbit coupling, the layer's gap is 0.90 eV. The crystal's gap in HSE06 is 0.94 eV.", "In the DFT code's r²SCAN+rVV10, the layer's gap is 0.25 eV with spin–orbit coupling and 0.33 eV without. The gaps alone don't show whether it has inverted the bands. The edges weren't searched for, so the gap with it may be narrower. The run with the coupling was started with the spins along the layer's normal.", "The remaining notes are on the crystal's structure and ground state.", "The crystal lies 55 meV per atom above another structure of this formula, one from OQMD in space group C2/m.", "The magnetic order is undecided, since the lowest states are too close to rank with confidence.", "The ground state's band edges weren't searched for again with spin–orbit coupling, so its gap with that may be too wide.", "In r²SCAN+rVV10, a gap as narrow as this crystal's is often half the real one, or less."]}, "run_times": {"this_property": ["r²SCAN+rVV10 single point, 12 runs (44 atoms, spin-polarised): from 30 s to 1.7 min (both of those: 80 k-points) on 16 vCPUs, summing to 14 min.", "r²SCAN+rVV10 relaxation in a fixed cell, 4 runs (44 atoms, 16 k-points, spin-polarised, cell with vacuum): from 1.7 min (8 steps) to 2.7 min (6 steps) on 16 vCPUs (Intel Xeon), summing to 8.1 min.", "r²SCAN+rVV10 single point with band energies, 5 runs (44 atoms, spin-polarised, cell with vacuum): from 2.0 min (8 k-points, bands at 20 k-points) to 8.8 min (16 k-points, bands at 64 k-points) on 16 vCPUs (Intel Xeon), summing to 24 min.", "HSE06 single point with band energies, 2 runs (44 atoms, spin-polarised): 1.9 min (20 k-points, bands at 4 k-points) and 3.1 min (4 k-points, bands at 5 k-points, cell with vacuum) on 32 vCPUs (Intel Xeon).", "PBEsol+U single point, 2 runs (44 atoms, spin-polarised): 32 s (4 k-points, cell with vacuum) and 33 s (6 k-points) on 4 vCPUs.", "HSE06 single point, 2 runs (44 atoms, spin-polarised): 97 s (20 k-points) and 98 s (4 k-points, cell with vacuum) on 32 vCPUs (Intel Xeon).", "r²SCAN+rVV10+SOC single point with band energies (44 atoms, 8 k-points, bands at 20 k-points, cell with vacuum): 4.3 min on 16 vCPUs (Intel Xeon).", "Together these used 18 vCPU-hours."]}}